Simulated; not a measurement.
{"formula": "CaCoP", "space_group": "P4/nmm", "property": "plasma frequency and Fermi velocity", "method": {"name": "r²SCAN+rVV10", "program": "The DFT code and BoltzTraP2 26.3.1", "known_error": "In our tests on 28 metals, its plasma frequencies missed the measured ones by 13% in the median and were mostly too high, most of all in the magnets Fe and FeSn, at 1.7 and 2.6 times the measured."}, "notes": ["BoltzTraP2 interpolated the bands from 405 irreducible k-points. The sums over the Fermi surface are at 300 K, without spin–orbit coupling. The plasma frequency is Drude's, unscreened. All electrons are taken to have one mean free path λ, which isn't calculated. Correlations that make electrons heavier are left out.", "These are the figures of the magnetic order that is given, and can change much with that order.", "The remaining notes are on the crystal's structure and ground state.", "r²SCAN puts the magnetic metals Cr, Fe and Co too low in energy beside many of their compounds, so one that has been made can seem unstable, most of all where that element is among its competing phases.", "r²SCAN+rVV10 can give a metal moments that are too large, or that the real one lacks, and can choose the wrong order."], "caution": "The crystal's structure or ground state is in some doubt; see the notes after the results.", "values": {"plasma_frequency_eV": 2.83, "rms_fermi_velocity_1e5_m_per_s": 3.5, "resistivity_times_mean_free_path_1e-16_ohm_m2": 22.3, "lowest_plasma_frequency_eV": 2.34, "highest_plasma_frequency_eV": 3.04, "resistivity_times_mean_free_path_along_best_axis_1e-16_ohm_m2": 18.7, "resistivity_times_mean_free_path_along_worst_axis_1e-16_ohm_m2": 36.5, "spin_polarisation_of_current_percent": 22}, "structure": {"origin_choice": 2, "cell": {"a": 3.755, "c": 7.96}, "sites": [["Ca", "2c", 0.25, 0.25, 0.3029], ["Co", "2a", 0.75, 0.25, 0], ["P", "2c", 0.25, 0.25, 0.8533]], "relaxed_in": "r²SCAN+rVV10", "starting_structure": "a calculated one from the Alexandria database"}, "ground_state": {"method": "r²SCAN+rVV10", "program": "dft", "energy_above_hull_meV_per_atom": 97, "magnetic_order": "ferromagnetic", "kind_of_order_is_decided_in_this_method": false}, "notes_on_the_results": {"notes": ["The plasma frequency is 3.04 eV in the ab plane and 2.34 along c, with a root mean square of 2.83.", "The resistivity times λ is 18.7 × 10⁻¹⁶ Ω m² in the ab plane and 36.5 along c, with a harmonic mean of 22.3.", "The mean plasma frequency is 2.20 eV for the majority spin and 1.77 eV for the minority spin, which add in squares. In these sums the two spins have 0.32 and 0.15 states per eV and atom, with root-mean-square velocities of 3.30 and 3.88 × 10⁵ m/s. With one relaxation time, the current's spin polarisation is 22%, in favour of the majority spin.", "The remaining notes are on the crystal's structure and ground state.", "The magnetic order is undecided, since the lowest states are too close to rank with confidence."]}, "run_times": {"this_property": ["r²SCAN+rVV10 single point with band energies, 5 runs (6 atoms, 800 k-points, spin-polarised): from 10 s (bands at 72 k-points) to 16 s (bands at 320 k-points) on 16 vCPUs (AMD EPYC), summing to 63 s.", "BoltzTraP2, band interpolation and Boltzmann transport, 3 runs (6 atoms, 7 bands): from 4 s (72 irreducible k-points) to 4 s (405 irreducible k-points) on 4 vCPUs (AMD EPYC), summing to 12 s.", "Together these used 18 vCPU-minutes."]}}